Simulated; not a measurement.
{"formula": "ScRh6GeP3", "space_group": "P-6", "property": "Bader charges", "method": {"name": "r²SCAN, with Bader's analysis of the density", "program": "our DFT code", "known_error": "In our tests on over 100 crystals, our DFT code's and VASP's mean charges of an element differed by 0.01 e in the median, and by about 0.3 e at most, in perchlorates, where our DFT code's match a calculation with all the electrons."}, "notes": ["Sites are numbered by element in the order of the structure's list, and are given only where an element's atoms differ by 0.05 e or more.", "A Bader charge is not an oxidation state: in a salt it's usually smaller, and in an alloy it also counts how the atoms share the space.", "Our own script averages the atoms' charges, and gives any maximum of the density on a bond between two like atoms of a non-metal or metalloid to those atoms.", "Electrons between the atoms, as in an electride, count as an atom's unless the density has a maximum there."], "structure": {"cell": {"a": 7.041, "c": 3.683}, "sites": [["Sc", "1a", 0, 0, 0], ["Rh", "3j", 0.4962, 0.0773, 0], ["Rh", "3k", 0.1669, 0.7848, 0.5], ["Ge", "1c", "1/3", "2/3", 0], ["P", "3k", 0.3638, 0.1667, 0.5]], "relaxed_in": "r²SCAN", "starting_structure": "a calculated one, made by putting other elements into a structure from the Materials Project or the Crystallography Open Database and relaxing it with the learned potential PET-OMat"}, "values": {"mean_charges_e": {"Sc": 1.71, "Rh": -0.28, "Ge": 0.37, "P": -0.14}, "charges_of_unlike_sites_e": {"Rh1": -0.13, "Rh2": -0.42}, "mean_basin_volumes_Å3": {"Sc": 10.6, "Rh": 15.7, "Ge": 11.9, "P": 13.9}}, "ground_state": {"method": "r²SCAN", "program": "our DFT code", "energy_above_hull_meV_per_atom": 29, "magnetic_order": "none"}, "run_times": {"this_property": ["Our DFT code, r²SCAN single point with Bader charges (11 atoms, 686 k-points): 49 s on 4 vCPUs (AMD EPYC)."]}}